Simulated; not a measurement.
{"formula": "Ag2ScGaSe4", "space_group": "I-4", "property": "band gap", "method": {"name": "HSE06, without phonons or spin–orbit coupling, but for the values that name the coupling", "program": "dft", "known_error": "In our tests on 80 compounds of Cu or Ag, HSE06 missed the measured gap by 0.35 eV on average, and was usually too narrow."}, "notes": ["HSE06's band edges were sought on its k-mesh, at points where the ground state's bands lie at or near their edges, and where its own levels pointed to a narrower gap. So a place that symmetry doesn't fix is usually taken from those bands, and is only rough.", "Coordinates of k are in the reciprocal axes of the conventional cell."], "structure": {"cell": {"a": 5.967, "c": 11.615}, "sites": [["Ag", "2a", 0, 0, 0], ["Ag", "2c", 0, 0.5, 0.25], ["Sc", "2b", 0, 0, 0.5], ["Ga", "2d", 0, 0.5, 0.75], ["Se", "8g", 0.2278, 0.263, 0.63]], "relaxed_in": "r²SCAN+rVV10", "starting_structure": "a calculated one from the Alexandria database"}, "values": {"band_gap_eV": 2.46, "gap_type": "indirect", "valence_top_at": "near k = (0.33, 0.05, 0)", "conduction_bottom_at": "Γ", "least_direct_gap_eV": 2.52, "least_direct_gap_at": "Γ", "band_gap_with_spin_orbit_eV": 2.44}, "ground_state": {"method": "r²SCAN+rVV10", "program": "dft", "energy_above_hull_meV_per_atom": 101, "band_gap_eV": 1.8, "magnetic_order": "none"}, "notes_on_the_results": {"notes": ["The gap with spin–orbit coupling is HSE06's, less the 0.02 eV that the coupling takes from the gap in r²SCAN on this structure."]}, "run_times": {"this_property": ["HSE06 single point with band energies (8 atoms, 4×4×4 k-mesh, bands at 2 k-points): 31 s on 16 vCPUs (AMD EPYC).", "r²SCAN single point, 2 runs (8 atoms): 7 s (4×4×4 k-mesh) and 14 s (200 k-points) on 4 vCPUs (AMD EPYC).", "r²SCAN single point with band energies, 3 runs (8 atoms, 4×4×4 k-mesh): from 13 s (bands at 26 k-points) to 20 s (bands at 63 k-points) on 4 vCPUs (AMD EPYC), summing to 46 s.", "r²SCAN+SOC single point with band energies (8 atoms, 4×4×4 k-mesh, with a search for the band edges over many further k-points): 19 s on 16 vCPUs (AMD EPYC).", "Together these used 18 vCPU-minutes.", "Of these, the runs added for a study of the band edges with spin–orbit coupling (methods run: r²SCAN, r²SCAN+SOC) used 9.5 vCPU-minutes.", "A calculation may also rest on runs that weren't added for it."]}}